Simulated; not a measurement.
{"formula": "K2BeMnCl6", "space_group": "R32", "property": "effective masses", "method": {"name": "r²SCAN+U+rVV10 without spin–orbit coupling or phonons, as the bare bands' conductivity masses, averaged over each edge's carriers at 300 K", "program": "The DFT code and BoltzTraP2 26.3.1"}, "notes": ["A carrier's mass is the harmonic mean over directions.", "The distance to the next band is the least at one k-point, among the states within 0.1 eV of the edge.", "A density-of-states mass is that of one band with both spins which would hold as many carriers.", "The moments are held in their order, which a real crystal may have lost at 300 K. Another order, even of nearly the same energy, can halve or double a heavy mass.", "Values are capped at 50 mₑ. A heavier mass is only rough, and the interpolation's noise can make it far too light.", "These masses can depend strongly on the U, and with the same U two codes differed by a quarter in one of our tests. Real carriers in such a crystal may hop as small polarons, which are left out.", "The remaining notes are on the crystal's structure and ground state.", "In our tests on five chlorides and bromides, the gap in r²SCAN with a U was up to 1.5 eV too narrow.", "r²SCAN+U+rVV10 can choose the wrong magnetic order, or give one to a crystal that really has none."], "caution": "Some of these results are doubtful; see the notes after them.", "values": {"electron_mass_mₑ": 1.9, "electron_masses_by_direction_mₑ": {"in the ab plane": 2.3, "along c": 1.4}, "electron_density_of_states_mass_mₑ": 1.0, "effective_density_of_conduction_states_at_300_K_per_cm3": 2.6e+19, "conduction_bottom_at": "Γ", "distance_to_the_next_conduction_band_of_its_spin_eV": 0.56, "distance_to_the_conduction_bottom_of_the_other_spin_eV": 0.42, "hole_mass_mₑ": 3.7, "hole_masses_by_direction_mₑ": {"in the ab plane": 2.5, "along c": "over 50"}, "hole_density_of_states_mass_mₑ": 5.1, "effective_density_of_valence_states_at_300_K_per_cm3": 2.9e+20, "valence_top_at": "Γ", "distance_to_the_next_valence_band_of_its_spin_eV": 0.0, "distance_to_the_valence_top_of_the_other_spin_eV": 0.88}, "structure": {"cell": {"a": 7.153, "c": 20.747}, "sites": [["K", "6c", 0, 0, 0.2545], ["Be", "3a", 0, 0, 0], ["Mn", "3b", 0, 0, 0.5], ["Cl", "9d", 0.2698, 0, 0], ["Cl", "9e", 0.6797, 0, 0.5]], "relaxed_in": "r²SCAN+U+rVV10 (U = 1.7 eV on Mn)", "starting_structure": "a calculated one from the Alexandria database"}, "ground_state": {"method": "r²SCAN+U+rVV10", "program": "dft", "energy_above_hull_meV_per_atom": 142, "magnetic_order": "ferromagnetic", "kind_of_order_is_decided_in_this_method": false}, "notes_on_the_results": {"notes": ["Holes, whose edge lies at Γ: 2.48 mₑ in the ab plane and 810 along c, with a harmonic mean of 3.71. Their density-of-states mass, that of one band with both spins which would hold as many carriers as all their valleys do, is 5.13 mₑ. Two bands of one spin meet at the edge, to within 5 meV. The other spin's edge lies about 0.88 eV lower.", "The remaining notes are on the crystal's structure and ground state.", "The magnetic order is undecided, since the lowest states are too close to rank with confidence. The spins lie 7.2 Å or more apart and hardly couple, so they would be paramagnetic at all but the lowest temperatures.", "The gap depends on the order: in r²SCAN+U+rVV10 and on the same k-points, another state, with opposed spins and no net moment, has a gap that is 0.09 eV wider."], "on_the_method": {"known_error": "We have no test on magnets or on bands as narrow as its holes', whose masses depend strongly on the functional and the U, and whose real carriers often hop as small polarons."}}, "run_times": {"this_property": ["r²SCAN+U+rVV10 single point with band energies, 6 runs (10 atoms, 162 k-points, spin-polarised): from 13 s (bands at 28 k-points) to 65 s (bands at 320 k-points) on 16 vCPUs (Intel Xeon), summing to 3.2 min.", "BoltzTraP2, band interpolation and Boltzmann transport (10 atoms, 4 bands, 106 irreducible k-points): 3 s on 4 vCPUs (Intel Xeon).", "Together these used 51 vCPU-minutes."]}}